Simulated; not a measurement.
{"what": "The passage of one Ni atom through monolayer 1T-ZrS₂ with no defect.", "series": ["Metals through monolayer 1T-ZrS₂ with no defect (the metal changes)", "Ni through openings in monolayer 1T-ZrS₂ (the opening changes)", "Ni through sheets with no defect (the sheet changes)"], "method": "Plane-wave PAW DFT in our DFT code, with a smooth cutoff about 480 eV, Gaussian smearing of 0.01 eV, a dipole correction and a search for lower electronic states at each minimum and top. Structures, and every value that names no other method, are from r²SCAN+rVV10 on Γ alone, at its own lattice constant. The values of HSE06+rVV10, rev-vdW-DF2, RPBE are single points at those structures, and not their own minima or saddles. HSE06's rVV10 has our DFT code's own fitted damping. RPBE has no dispersion. Each value under energies includes the change that r²SCAN+rVV10 gave on a Γ-centred 3×3 k-mesh. The periodic cell is neutral, with one guest, and the sheet free-standing, with no substrate, metal film or field. Energies are static, with no zero-point or thermal terms, and with collinear spin and no spin–orbit coupling.", "search": "The learned potential PET-MAD-S 1.6 proposed the structures: it dropped the atom on up to ten spots of each face (or of one, where they're alike) and put it at 16 random places in the sheet, all within 2.4 Å of the cell's middle, and relaxed 13 ways through, of which 1 had its minima relaxed in DFT. The minima and tops given here were then relaxed in r²SCAN+rVV10, with every atom free and the cell fixed, the tops by a climbing elastic band. The atom was also dropped on any of the usual sites that those lacked in r²SCAN+rVV10 itself. The path is the lowest over all those hops, which may be joined through copies by symmetry. Hops that looked far lower than the highest weren't climbed. No path was tried on which the atom stays behind in place of one of the sheet's, so a lower route may exist.", "lab_check": "The barriers are unchecked, as we found no measured one for a metal's passage through a known opening. Against related measurements, mostly on supported sheets or bulk crystals, r²SCAN+rVV10 missed two of our marks. Taking a top under the free atom's energy plus 0.3 eV as passable, it gave 4 of 5 reported outcomes (3 of them inferred with DFT's help), but not the only one that was blocked, Au at bilayer silica. For K on graphene it gave a binding 46% (0.46 eV) stronger, and a height just over 7% lower, than those on graphite, against marks of 25% and 7%. It met our marks on 6 bond lengths in graphene's holes (1.2% off on average; 4 are EXAFS fits of N-doped carbon powders) and on adatoms' sites and magnetism (5 of 6 right, but not Co's site).", "known_errors": "The search can miss a lower path or minimum. A second one, with other random starts and twice the effort, moved 5 of 58 random cases' barriers by over 0.1 eV: one down by 0.4 eV (53%), and four up by 8 to 14%. Another learned potential led DFT to a barrier over 0.1 eV lower in 2 of 27 (by 4 to 5%), and to such a deeper minimum in 1 of 28 (by 7% of its binding). Cells about twice as large moved 10 barriers by 0.05 eV on average (1.5% of their mean, but 45% of the smallest), and their binding energies by up to 7%, though the cases that depend most on the k-mesh weren't among them. In 4 cases VASP, on the same structures, differed by up to 0.02 eV in the barrier (at most 8%) and up to 0.13 eV in the binding energy (29% of that one).", "definitions": "A minimum counts if the guest has pulled none of the sheet's atoms from its place, or else only where no other was found. A landing is the lowest such one that an atom dropped from that side relaxed into, which can lie within the sheet, or at which the proposed paths stopped at over 1.9 Å from the middle on that side, if the way from there has the same top. A barrier is the path's top over that landing, so it leaves out the energy to get away again afterwards. The binding energy is the free atom's and the empty sheet's, less that of the deepest minimum that counts, which needn't lie on the path. A height is over the sheet's middle plane, as that lies about the atom. The solid metal is fcc Ni.", "empty_sheet": {"cell": "Zr16S32", "unstrained_lattice_constant_A": 3.678, "faces_are_alike": true, "widest_straight_channel_radius_to_the_nuclei_A": 1.21, "cell_moment_muB": {"r²SCAN+rVV10": 0.0, "HSE06+rVV10": 0.0, "rev-vdW-DF2": 0.0, "RPBE": 0.0}, "highest_filled_and_lowest_empty_level_from_the_upper_vacuum_eV": {"r²SCAN+rVV10": [-6.78, -5.27], "HSE06+rVV10": [-7.12, -5.12]}}, "free_atom_moment_muB": {"r²SCAN+rVV10": 2.0, "HSE06+rVV10": 2.0, "rev-vdW-DF2": 2.0, "RPBE": 2.0}, "energies": {"barrier_from_above_eV": {"r²SCAN+rVV10": 2.54, "HSE06+rVV10": 2.49, "rev-vdW-DF2": 2.3, "RPBE": 2.35}, "binding_energy_eV": {"r²SCAN+rVV10": 4.5, "HSE06+rVV10": 3.58, "rev-vdW-DF2": 4.71, "RPBE": 3.96}, "top_over_the_free_atom_eV": {"r²SCAN+rVV10": -1.96, "HSE06+rVV10": -1.09, "rev-vdW-DF2": -2.41, "RPBE": -1.61}, "deepest_minimum_over_the_solid_metal_eV": {"r²SCAN+rVV10": 0.34}, "top_over_the_solid_metal_eV": {"r²SCAN+rVV10": 2.89}}, "agreement": {"barrier_from_above": "The 4 functionals span 0.24 eV (9% of r²SCAN+rVV10's value), and agree on the sign.", "binding_energy": "The 4 functionals span 1.13 eV (25% of r²SCAN+rVV10's value), and agree on the sign.", "top_over_the_free_atom": "The 4 functionals span 1.32 eV (67% of r²SCAN+rVV10's value), and agree on the sign."}, "rates": {"about": "log₁₀ of the passages a second of an atom at the upper landing, by Arrhenius's law with an assumed, and not calculated, attempt frequency of 10¹³ per second. It leaves out getting away on the far side, and the atom's leaving by easier ways.", "at_100_C": {"r²SCAN+rVV10": -21.3, "HSE06+rVV10": -20.6, "rev-vdW-DF2": -18.1, "RPBE": -18.7, "spread_in_decades": 3.2}, "at_400_C": {"r²SCAN+rVV10": -6.0, "HSE06+rVV10": -5.6, "rev-vdW-DF2": -4.2, "RPBE": -4.6, "spread_in_decades": 1.8}}, "landing_from_above": {"height_A": 1.81, "nearest_neighbours_A": {"S": [2.16, 2.16, 2.16], "Zr": [2.79, 2.79, 2.8]}, "guest_hirshfeld_moment_muB": 0.0, "guest_bader_charge_e": 0.28, "largest_move_of_a_sheet_atom_A": 0.1, "cell_moment_muB": {"r²SCAN+rVV10": 0.0, "HSE06+rVV10": 0.0, "rev-vdW-DF2": 0.0, "RPBE": 0.0}, "highest_filled_and_lowest_empty_level_from_the_upper_vacuum_eV": {"r²SCAN+rVV10": [-6.2, -5.17], "HSE06+rVV10": [-6.64, -5.05]}}, "top_of_the_path": {"height_A": -0.35, "nearest_neighbours_A": {"S": [2.12, 2.27], "Zr": [2.42, 2.45, 2.67]}, "guest_hirshfeld_moment_muB": 0.0, "guest_bader_charge_e": 0.07, "sheet_bonds_opened": ["S–Zr from 2.57 to 4.41 Å"], "largest_move_of_a_sheet_atom_A": 0.97, "cell_moment_muB": {"r²SCAN+rVV10": 0.0, "HSE06+rVV10": 0.0, "rev-vdW-DF2": 0.0, "RPBE": 0.0}, "highest_filled_and_lowest_empty_level_from_the_upper_vacuum_eV": {"r²SCAN+rVV10": [-6.15, -5.19], "HSE06+rVV10": [-6.7, -5.05]}, "energy_of_bending_the_sheet_alone_eV": 1.8}, "path": {"about": "From above to below, in r²SCAN+rVV10, without the finer mesh. Energies count from the landing from above, and the images' include the smearing's entropy.", "steps": [{"minimum_eV": 0.0, "height_A": 1.81, "nearest_neighbours_A": {"S": [2.16, 2.16, 2.16], "Zr": [2.79, 2.79, 2.8]}}, {"hop": "climbed", "top_eV": 2.33, "images_height_A": [1.81, 1.0, 0.92, 0.46, -0.35, -0.86, -0.97, -1.02, -1.81], "images_eV": [0.0, 0.35, 0.63, 1.55, 2.33, 1.38, 0.73, 0.34, 0.0], "images_cell_moment_muB": [0, 0, 0, 0, 0, 0, 0, 0, 0]}, {"minimum_eV": 0.0, "height_A": -1.81, "nearest_neighbours_A": {"S": [2.16, 2.16, 2.16], "Zr": [2.79, 2.79, 2.8]}}]}, "structures": {"about": "Cartesian positions in Å, from r²SCAN+rVV10, of the guest and of 24 of the sheet's atoms about its way.", "cell": [[14.714, 0.0, 0.0], [-7.357, 12.742, 0.0], [0.0, 0.0, 17.0]], "empty": ["Zr -0.92 1.59 0.00", "S 0.92 0.53 1.44", "S -0.92 -0.53 -1.44", "S -0.92 3.72 1.44", "S -2.76 2.65 -1.44", "Zr 2.76 -4.78 0.00", "Zr 0.92 -1.59 0.00", "S 2.76 -2.65 1.44", "S 0.92 -3.72 -1.44", "Zr 2.76 1.59 0.00", "S 4.60 0.53 1.44", "S 2.76 -0.53 -1.44", "Zr 0.92 4.78 0.00", "S 2.76 3.72 1.44", "S 0.92 2.65 -1.44", "Zr 4.60 -1.59 0.00", "S -4.60 -2.65 1.44", "Zr -4.60 1.59 0.00", "S -2.76 0.53 1.44", "S -4.60 -0.53 -1.44", "Zr -0.92 -4.78 0.00", "Zr -2.76 -1.59 0.00", "S -0.92 -2.65 1.44", "S -2.76 -3.72 -1.44"], "landing_from_above": ["Ni -0.92 -0.53 1.75", "Zr -0.92 1.59 -0.06", "S 0.93 0.54 1.47", "S -0.92 -0.53 -1.54", "S -0.92 3.69 1.43", "S -2.77 2.67 -1.45", "Zr 2.75 -4.78 0.01", "Zr 0.92 -1.59 -0.06", "S 2.73 -2.64 1.43", "S 0.92 -3.73 -1.45", "Zr 2.74 1.58 0.01", "S 4.60 0.53 1.45", "S 2.78 -0.52 -1.45", "Zr 0.92 4.77 0.01", "S 2.76 3.72 1.45", "S 0.94 2.67 -1.45", "Zr 4.60 -1.59 0.01", "S -4.58 -2.64 1.43", "Zr -4.59 1.58 0.01", "S -2.77 0.54 1.46", "S -4.62 -0.52 -1.45", "Zr -0.92 -4.76 0.01", "Zr -2.76 -1.59 -0.06", "S -0.92 -2.67 1.47", "S -2.76 -3.73 -1.45"], "top_of_the_path": ["Ni -0.23 -0.61 -0.46", "Zr -1.07 1.68 -0.39", "S 0.71 0.49 1.29", "S -1.47 -0.24 -2.13", "S -0.92 3.66 1.31", "S -2.97 2.83 -1.62", "Zr 2.88 -4.95 0.20", "Zr 1.38 -1.93 0.78", "S 3.21 -2.89 1.96", "S 1.11 -3.61 -1.09", "Zr 2.70 1.54 -0.05", "S 4.56 0.57 1.51", "S 2.69 -0.80 -1.11", "Zr 0.93 4.77 -0.08", "S 2.72 3.67 1.40", "S 0.99 2.67 -1.57", "Zr 4.77 -1.62 0.18", "S -4.52 -2.60 1.30", "Zr -4.68 1.64 -0.09", "S -2.80 0.58 1.20", "S -4.81 -0.44 -1.61", "Zr -0.91 -4.74 0.00", "Zr -2.76 -1.44 -0.39", "S -1.02 -2.50 1.29", "S -2.69 -3.77 -1.54"]}, "run_times": ["relaxation with r²SCAN+rVV10 in our DFT code (3 atoms): 7 s on 8 vCPUs (AMD EPYC).", "starting structures, relaxed by the learned potential PET-MAD-S 1.6 (48 atoms): 31 s on 4 vCPUs (AMD EPYC).", "r²SCAN+rVV10 relaxations in our DFT code, with searches for lower electronic states, 6 runs (48 to 49 atoms): 28 to 415 s each on 16 vCPUs (AMD EPYC, Intel Xeon).", "a search for resting places and paths, by the learned potential PET-MAD-S 1.6 (49 atoms): 832 s on 8 vCPUs (AMD EPYC).", "r²SCAN+rVV10 climbing elastic band in our DFT code, with a search for lower electronic states at its top (49 atoms): 344 s on 16 vCPUs (AMD EPYC).", "single points in our DFT code, with searches for lower electronic states, by r²SCAN+rVV10, rev-vdW-DF2, RPBE, 4 runs (1 to 49 atoms): 107 to 465 s each on 16 vCPUs (AMD EPYC).", "HSE06+rVV10 single point in our DFT code, started from r²SCAN+rVV10's, with searches for lower electronic states, 4 runs (1 to 49 atoms): 23 to 39 s each on one H200.", "single points in our DFT code, with searches for lower electronic states, by r²SCAN+rVV10 (48 atoms): 47 s on 16 vCPUs (AMD EPYC).", "r²SCAN+rVV10 relaxation of the solid metal in our DFT code (1 atoms): 8 s on 8 vCPUs (AMD EPYC)."]}